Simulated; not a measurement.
{"formula": "LuCu3Fe4O12", "space_group": "Im-3", "property": "refractive index and optical absorption", "method": {"name": "r²SCAN+U by independent particles, moved to HSE06's gap, without excitons, local fields, phonons or spin–orbit coupling", "program": "dft", "known_error": "We have no test on magnets, and in our tests on 54 other crystals with direct gaps over 1.2 eV, it missed the refractive index measured below the gap by 3% on average."}, "notes": ["r²SCAN puts lutetium's filled 4f level too high, so it may form the valence top here or mix into it, where a real crystal's doesn't.", "The onsets share the error of HSE06's gap. In our tests on 44 magnetic insulators of 3d metals, HSE06 missed the measured gap, mostly an edge of absorption, by 0.7 eV on average, and was usually too wide.", "The remaining notes are on the crystal's structure and ground state.", "The measured crystal that matches it was made under high pressure, and may be only metastable at normal pressure.", "r²SCAN binds monovalent Cu in oxides too weakly against divalent Cu and the metal, by about 0.1 eV for each Cu atom in our test against measurement. So it makes Cu₂O unstable against CuO and Cu, though the real one is stable.", "In our tests on oxides, the gap in r²SCAN with a U missed measured ones by 0.5 eV on average, and was about as often too wide as too narrow.", "r²SCAN+U can choose the wrong magnetic order, or give one to a crystal that really has none."], "caution": "Some of these results are doubtful; see the notes after them.", "values": {"refractive_index_at_long_wavelengths": 2.86, "electronic_permittivity": 8.16, "refractive_index_at_589_nm": 4.19, "abbe_number": null, "onset_of_direct_absorption_at_1_per_μm_eV": 2.04, "onset_above_band_gap_eV": 0.0, "onset_of_direct_absorption_at_10_per_μm_eV": 2.17, "direct_absorption_at_589_nm_per_μm": 4.0, "efficiency_of_an_ideal_solar_cell_0.5_μm_thick_by_direct_absorption_percent": 21.7}, "structure": {"cell": {"a": 7.351}, "sites": [["Lu", "2a", 0, 0, 0], ["Cu", "6b", 0, 0.5, 0.5], ["Fe", "8c", 0.25, 0.25, 0.25], ["O", "24g", 0, 0.1642, 0.3074]], "relaxed_in": "r²SCAN+U (U = 2.5 eV on Fe)", "starting_structure": "a measured one from the Crystallography Open Database"}, "ground_state": {"method": "r²SCAN+U", "program": "dft", "energy_above_hull_meV_per_atom": 43, "magnetic_order": "antiferromagnetic"}, "notes_on_the_results": {"notes": ["Every transition is moved up by 1.08 eV, which makes the least direct gap 2.04 eV, as in HSE06. That is also its band gap.", "The transition across r²SCAN+U's least direct gap is weak: its Kane energy 2|p|²/m is 0.20 eV, as a mean over polarisations. Several states lie at each end, and the Kane energy is summed over those at one end. The first transition at that point whose mean Kane energy is 1 eV or more lies 0.25 eV higher.", "Up to 9 eV, the mean ε₂, smoothed, has peaks of 15 at 2.4 eV, 7.9 at 4.2 eV and 10 at 5.2 eV.", "Light of 589 nm lies above the direct gap, so the index there is the real part of a complex one, which we haven't tested and which can change fast with the wavelength. The index doesn't rise from 656 nm to 486, where it is 3.54 and 2.80, so it has no Abbe number.", "Sunlight (AM1.5G) offers 13.7 mA/cm² above the band gap of 2.04 eV, of which a film 500 nm thick on a mirror, with no reflection at its front, absorbs 13.5. With only the radiative loss of a perfect absorber with that gap, a film's efficiency would be 21.7%. That is as uncertain as the absorption near the edge.", "The shift exceeds the gap that it corrects, so the strength of the absorption near the edge is uncertain. Where that absorption is strong, the index is uncertain too, even at long wavelengths. In a magnet one shift for all transitions is crude, and those within an ion's own shell, which colour many such crystals, are missing."]}, "run_times": {"this_property": ["HSE06 single point with band energies (40 atoms, 3×3×3 k-mesh, bands at 3 k-points, spin-polarised): 73 s on 32 vCPUs (AMD EPYC).", "r²SCAN+U single point with independent-particle optics, 2 runs (40 atoms, 5×5×5 k-mesh, spin-polarised): 35 s (1 k-point for the optics, 98 empty bands) and 17 min (147 empty bands) on 16 vCPUs (AMD EPYC).", "Together these used 5.4 vCPU-hours."]}}